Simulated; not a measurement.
{"formula": "Au3P", "space_group": "Pmmn", "property": "band gap", "method": {"name": "HSE06, without phonons or spin–orbit coupling, but for the values that name the coupling", "program": "dft", "known_error": "In our tests HSE06 closed several narrow gaps, of up to 0.3 eV, and an optical one of 0.75 eV. A zero can also be false where the real crystal has a lower symmetry."}, "caution": "The crystal's structure or ground state is in some doubt; see the notes after the results.", "structure": {"origin_choice": 2, "cell": {"a": 2.992, "b": 8.14, "c": 6.061}, "sites": [["Au", "2a", 0.25, 0.25, 0.2419], ["Au", "4e", 0.25, 0.061, 0.6762], ["P", "2b", 0.25, 0.75, 0.1053]], "relaxed_in": "r²SCAN", "starting_structure": "a guess, made by putting other elements into a known structure and scaling its cell"}, "values": {"band_gap_eV": 0.0, "band_gap_with_spin_orbit_eV": 0.0}, "ground_state": {"method": "r²SCAN", "program": "dft", "energy_above_hull_meV_per_atom": 264, "band_gap_eV": 0.0, "band_gap_with_spin_orbit_eV": 0.0, "magnetic_order": "none"}, "notes_on_the_results": {"notes": ["When HSE06 is made self-consistent with spin–orbit coupling, there is still no gap.", "The remaining notes are on the crystal's structure and ground state.", "The crystal's relaxation moved far from the starting structure.", "Started from a learned potential's guess instead, DFT relaxes the crystal into another form, with space group Pmmn and 20.15 Å³ per atom, which is 4 meV per atom lower."]}, "run_times": {"this_property": ["HSE06 single point with band energies (8 atoms, 162 k-points, bands at 10 k-points): 25 s on 16 vCPUs (AMD EPYC).", "r²SCAN+SOC single point with band energies (8 atoms, 168 k-points, with a search for the band edges over many further k-points): 23 s on 16 vCPUs (AMD EPYC).", "HSE06+SOC single point with band energies (8 atoms, 162 k-points, bands at 3 k-points): 2.6 min on 32 vCPUs (AMD EPYC).", "Together these used 98 vCPU-minutes."]}}